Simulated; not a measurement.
{"formula": "NaAgCeCl6", "space_group": "P-31c", "property": "orbital make-up of the electronic states", "method": {"name": "r²SCAN+rVV10, with Löwdin's projections of the states", "program": "our DFT code", "known_error": "In our tests on 61 crystals, our DFT code and VASP agreed within 0.05 eV on a centre and 1 point on a share nine times in ten, but another choice of orbitals often changes a share by 10 to 60% of itself, and typically moves a centre by 0.1 eV, or by 0.3 for an early metal's d and 0.7 for a metal's p."}, "notes": ["Our DFT code projects the states on free atoms' orbitals, made orthogonal by Löwdin's method, and our own script averages over energy, so counts and shares are approximate.", "A shell's centre is the mean energy of the middle 80% of its filled states, over all its element's atoms, and its marks are the means around their 10% and 90% points. Its count includes its share of the bonds, so a formally empty shell has one too.", "Energies are from the valence-band top, and states are counted down to −12 eV, or −17 for Ce 5d and Cl 3p. A shell may have gaps between its marks, so its centre is a mean and needn't be a level. Weight in a distant band can pull a mark far out, and the centre too.", "The shares of the highest filled and the lowest empty state are means over any states that are degenerate with them. Those within 0.3 eV can differ, since a flatter band nearby can outweigh that state.", "The rest of the states lies in shells that aren't named, such as most elements' outer s, or in no orbital, as between the atoms. Most metals' empty p shells aren't projected on, so their neighbours' counts and shares take in part of that weight.", "The d shell of Ce is wide enough to take in part of the neighbours' states, so its weight in the filled states can be too high.", "These states are calculated without spin–orbit coupling, which would split Ce 4f.", "The remaining notes are on the crystal's structure and ground state.", "r²SCAN+rVV10 puts Cu's and Ag's filled d levels too high, so such a compound's gap is typically 1 to 2 eV too narrow, and can close."], "structure": {"cell": {"a": 6.678, "c": 12.339}, "sites": [["Na", "2b", 0, 0, 0], ["Ag", "2c", "1/3", "2/3", 0.25], ["Ce", "2d", "2/3", "1/3", 0.25], ["Cl", "12i", 0.0093, 0.3476, 0.6257]], "relaxed_in": "r²SCAN+rVV10", "starting_structure": "a calculated one from the Alexandria database"}, "values": {"filled_shells": {"Ag 4d": {"electrons_per_atom": 9.9, "centre_eV": -1.65, "lower_mark_eV": -3.2, "upper_mark_eV": -0.1}, "Ce 5d": {"electrons_per_atom": 1.9, "centre_eV": null, "lower_mark_eV": null, "upper_mark_eV": -2.0}, "Ce 4f": {"electrons_per_atom": 1.0, "centre_eV": -1.6, "lower_mark_eV": -2.5, "upper_mark_eV": -0.3}, "Cl 3p": {"electrons_per_atom": 5.4, "centre_eV": -2.28, "lower_mark_eV": -3.4, "upper_mark_eV": -1.0}}, "shares_within_0.3_eV_of_the_valence_band_top_percent": {"Ag 4d": 48, "Cl 3p": 46, "Ce 4f": 4, "Ce 5d": 1, "the rest": 1}, "shares_within_0.3_eV_of_the_conduction_band_bottom_percent": {"Ce 4f": 96, "Cl 3p": 3}, "shares_of_the_highest_filled_state_percent": {"Cl 3p": 48, "Ag 4d": 47, "Ce 4f": 2, "Ce 5d": 1, "the rest": 1}, "shares_of_the_lowest_empty_state_percent": {"Ce 4f": 100}}, "ground_state": {"method": "r²SCAN+rVV10", "program": "our DFT code", "energy_above_hull_meV_per_atom": 9, "magnetic_order": "none"}, "notes_on_the_results": {"notes": ["Part of Ce 5d lies far down, among the s bands, which pull its lower mark down to −14.5 eV, and can pull its centre too, which comes out at −4.66 eV, so neither is given as a value."]}, "run_times": {"this_property": ["Our DFT code, r²SCAN+rVV10 single point with density of states (18 atoms, 75 k-points, 500-point k-mesh for the density of states): 46 s on 16 vCPUs (Intel Xeon)."]}}